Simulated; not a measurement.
{"formula": "MnPS3", "space_group": "C2/m", "property": "relaxed structure and ground state", "method": {"name": "optB88-vdW", "program": "VASP 6.6.1", "in_general": "The crystal is relaxed with density functional theory in VASP, a plane-wave PAW code, using optB88-vdW, a nonlocal van der Waals functional, with spin. DFT starts from a learned potential's guess (PET-MAD or PET-OMat) where that lies near the starting structure, and from the starting structure too where the guess goes far. A few collinear magnetic orders are tried wherever a moment survives, and the relaxation keeps the starting symmetry unless such an order lowers it. All this is at 0 K, for perfectly ordered crystals, without zero-point energy, spin–orbit coupling or a Hubbard U. VASP gives the energies, forces and stresses, and our own optimiser moves the atoms and the cell, with the stress corrected for the finite cutoff.", "caveats": ["This functional's exchange is a GGA's, which makes a magnetic insulator's gap far too narrow, or closes it. In our test rev-vdW-DF2 gave NiCl₂ 1.0 eV, where HSE06 gave 4.2."]}, "notes": ["This functional's exchange is a GGA's, which makes a magnetic insulator's gap far too narrow, or closes it. In our test rev-vdW-DF2 gave NiCl₂ 1.0 eV, where HSE06 gave 4.2."], "structure": {"cell": {"a": 6.048, "b": 10.486, "c": 6.77, "beta": 107.17}, "sites": [["Mn", "4g", 0, 0.1677, 0], ["P", "4i", 0.4431, 0, 0.8284], ["S", "4i", 0.2529, 0, 0.2486], ["S", "8j", 0.2471, 0.3357, 0.2508]], "relaxed_in": "optB88-vdW", "starting_structure": "a calculated one from the Materials Project", "before_relaxation": {"space_group": "C2/m", "cell": {"a": 6.076, "b": 10.515, "c": 7.053, "beta": 106.48}, "sites": [["Mn", "4g", 0, 0.1668, 0], ["P", "4i", 0.4462, 0, 0.8378], ["S", "4i", 0.2564, 0, 0.2391], ["S", "8j", 0.2405, 0.3387, 0.2391]]}}, "values": {"volume_Å3_per_atom": 20.51, "density_g_per_cm3": 2.95, "formation_energy_eV_per_atom": -0.446, "band_gap_eV": 1.1, "least_direct_gap_eV": 1.19, "magnetic_order": "antiferromagnetic", "net_spin_moment_μB_per_formula_unit": 0.0, "largest_atomic_spin_moment_μB": 4.16}, "notes_on_the_results": {"notes": ["Relaxed MnPS₃: space group C2/m, 10 atoms in the primitive cell, 20.51 Å³ per atom, 2.95 g/cm³", "Neighbours: Mn has 6 S (2 at 2.59 and 4 at 2.60 Å) [MnS₆ octahedron, angles 85 to 96°]. P has 3 S at 2.05 Å and 1 P at 2.22 Å. S1 has 1 P at 2.05 Å and 2 Mn at 2.60 Å. S2 has 1 P at 2.05 Å and 2 Mn at 2.59 and 2.60 Å. The shortest Mn–Mn distance is 3.48 Å.", "The strongest bonds, judged by their lengths, form layers, and the shortest contact between those is P–S at 3.75 Å.", "Formation energy: −0.446 eV per atom, from antiferromagnetic γ-Mn (space group I4/mmm, not its usual form), black P (space group Cmce; measured enthalpies usually start from red P or else from white P, which lies higher) and orthorhombic S₈ (space group Fddd).", "Magnetism: antiferromagnetic, with no net moment. Spins are opposed in all of the Mn–Mn pairs at 3.48 Å and in all at 3.52 Å. The spins form alternating (010) layers, 1.7 to 3.5 Å apart. The moments within atomic spheres, whose radii are about 0.4 of each atom's shortest bond and so grow with it, are Mn ±4.16 μB.", "This is the lowest state found from 12 collinear starts. On the structure relaxed from parallel spins, rougher runs with fewer k-points give the states these energies in meV per Mn, by the share of Mn–Mn pairs that are opposed: this order (all at 3.50 Å, all at 3.52 Å and half at 6.79 Å), −94; half at 3.50 Å, none at 3.52 Å and 1/4 at 6.79 Å, −59; half at 3.50 Å, none at 3.52 Å and 3/4 at 6.79 Å, −59; none at 3.50 Å, all at 3.52 Å and none at 6.79 Å, −57; parallel, 0. With each relaxed and with the full k-points, this state lies 97 meV per Mn below parallel spins. The list leaves out further states, from −57 up. In the list, the state at 0 is a metal.", "Band gap (optB88-vdW): 1.10 eV, indirect, from the zone-boundary point k = (0, 1, 0) to a point near k = (0.64, 0, −0.38). The least direct gap is 1.19 eV, at a point near k = (0.58, 0, −0.6). Here k is in the reciprocal axes of the conventional cell."]}, "run_times": {"this_calculation": ["VASP, optB88-vdW single point, 7 runs (10 atoms, spin-polarised): from 65 s (3×3×3 k-mesh, light settings) to 3.2 min (144 k-points, light settings) on 16 vCPUs, summing to 15 min.", "VASP, optB88-vdW single point, 10 runs (20 atoms, spin-polarised, light settings): from 1.9 min (60 k-points) to 4.9 min (72 k-points) on 32 vCPUs, summing to 36 min.", "The learned potential PET-OMat, finite-difference Hessian to precondition DFT's relaxation, 5 runs (10 atoms): 10 to 14 s each on 4 vCPUs (AMD EPYC), summing to 59 s.", "VASP, optB88-vdW relaxation, 5 runs (10 atoms, spin-polarised): from 2.9 min (3×3×3 k-mesh, 4 steps) to 15 min (240 k-points, 3 steps) on 16 vCPUs, summing to 37 min.", "VASP, optB88-vdW single point with band energies (10 atoms, 100 k-points, bands at 188 k-points, spin-polarised): 5.8 min on 16 vCPUs (AMD EPYC).", "Together these used 35 vCPU-hours."]}}